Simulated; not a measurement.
{"formula": "MgCdS2", "space_group": "R-3m", "property": "electric field gradients and quadrupole couplings", "method": {"name": "r²SCAN", "program": "dft", "known_error": "In our tests on 74 crystals, 83 quadrupole couplings of various elements lay typically 10% from the measured ones, and within 25% four times in five, though small ones can be far off."}, "notes": ["The gradients are for atoms at rest. Vzz is the tensor's principal value of largest size. A coupling is the size of eQVzz/h, for the isotope's tabulated quadrupole moment Q (Stone, IAEA, INDC(NDS)-0833, 2021).", "The remaining notes are on the crystal's structure and ground state.", "The gap in r²SCAN is typically 20 to 30% too narrow, by our tests."], "caution": "The crystal's structure or ground state is in some doubt; see the notes after the results.", "structure": {"cell": {"a": 3.774, "c": 18.505}, "sites": [["Mg", "3a", 0, 0, 0], ["Cd", "3b", 0, 0, 0.5], ["S", "6c", 0, 0, 0.2541]], "relaxed_in": "r²SCAN", "starting_structure": "a calculated one from the Alexandria database"}, "values": {"sites": {"Mg": {"Vzz_1e21_V_per_m2": 0.116, "asymmetry": 0.0, "Vzz_axis": "along c", "isotope": "25Mg", "quadrupole_coupling_size_MHz": 0.556, "highest_NQR_line_MHz": 0.167}, "Cd": {"Vzz_1e21_V_per_m2": -0.81, "asymmetry": 0.0}, "S": {"Vzz_1e21_V_per_m2": 0.31, "asymmetry": 0.0, "isotope": "33S", "quadrupole_coupling_size_MHz": 0.526, "highest_NQR_line_MHz": 0.263}}}, "ground_state": {"method": "r²SCAN", "program": "dft", "energy_above_hull_meV_per_atom": 60, "magnetic_order": "none"}, "notes_on_the_results": {"notes": ["The remaining notes are on the crystal's structure and ground state.", "Another structure of this formula, one built by analogy in space group P-4m2, lies 42 meV per atom below the crystal."]}, "run_times": {"this_property": ["r²SCAN single point with electric field gradients (4 atoms, 500 k-points): 5 s on 4 vCPUs (Intel Xeon)."]}}